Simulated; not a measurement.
{"material": "amorphous Sr₀.₅Ti₀.₅O₀.₉₁N₀.₃₉ on GaN", "family": "amorphous insulators on GaN and silicon carbide", "design": {"channel": "GaN", "host": "Ti", "guest": "Sr", "share": 0.5, "nitrogen": 0.3}, "what": "band alignment of amorphous Sr₀.₅Ti₀.₅O₀.₉₁N₀.₃₉ on GaN(0001)", "method": "The line-up is the mean of 10 stacks in r²SCAN, and the insulator's edges are the median of 6 vibrating cells in dielectric-dependent PBE0. All were quenched with the learned potential PET-MAD. The channel's edges are HSE06's, with spin–orbit coupling. The code is our DFT code, but for the channel's lattice and spin–orbit shift and the permittivity, which are VASP's. The interfaces are abrupt, with no interlayer. A stack has a gap if r²SCAN gives it over 0.3 eV at its one k-point. The others are averaged in, and the barriers are unsound if they are the majority. The optical permittivity is from r²SCAN in VASP.", "check_against_measurements": {"summary": "Barriers for holes were compared with 18 photoemission values from three groups, mostly of simple oxides on GaN. A change of insulator within one group's values was 0.63 eV off, against 1.03 eV for predicting no change, but among the metal oxides alone it was hardly better than predicting no change. Barriers for electrons failed the same check (1.6 eV off, no better than no change), and oxynitrides, the interface's own dipole and the other properties are unchecked.", "properties": {"barrier for holes": {"bar": "missed, with an error in a change of 0.63 eV, where 0.5 was allowed and predicting no change gives 1.03", "least_change_taken_as_resolved": "0.65 eV"}}, "failed": {"barrier for electrons": "an error in a change of 1.63 eV, against a bar of 0.50 and 1.60 for predicting no change"}}, "known_limit": "Against 12 measured cases on GaN and SiC, ten of this method's conduction edges were within about 0.8 eV, as often high as low. MgO's was about 3 eV too low, and that of an oxide of Al and Ti 1.5 eV too high. So a change in the barrier for electrons between insulators was no better than predicting none.", "caveats": ["By our own rule, a cell is partly crystallised if its cations' strongest Bragg peak is over half a perfect crystal's. Glassy ones have 0.15 to 0.4 of it, and some lie between.", "The hybrid's gaps of these glasses can miss those of real films by about 2 eV either way. Silica's is 9.9 eV against a measured 8.9 (Afanas'ev and Stesmans, 2000), and MgO's barriers on GaN are 2.3 eV for holes and 0.1 for electrons, against a measured 1.2 and 2.8 (Supardan and colleagues, 2019)."], "against_photoemission": "This very pair wasn't compared. In the check's TiO₂ on GaN, the insulator's conduction edge over the channel's valence edge is 0.53 eV above one group's measured value, and the barrier for holes is 0.34 eV above one group's measured value. Nitrogen moves the valence edge, and this design may miss by another amount.", "percent_of_stacks_with_a_gap": 90.0, "channel_gap_ev": 3.154, "values": {"electron_barrier_ev": 1.273, "hole_barrier_ev": -0.276, "insulator_gap_ev": 4.151, "density_g_cm3": 3.935, "optical_permittivity": 4.196}, "standard_errors_of_sampling": {"electron_barrier_ev": 0.152, "hole_barrier_ev": 0.176, "insulator_gap_ev": 0.096, "density_g_cm3": 0.033, "optical_permittivity": 0.064}, "partly_crystallised_but_counted_with_the_rest": {"stacks": "0 of 10", "cells_of_the_glass": "0 of 6"}, "definitions": "The barrier for holes is the channel's valence edge less the insulator's, and that for electrons is the insulator's conduction edge less the channel's. By our own rule, the glass's valence edge passes over one filled level for every 20 anions, which in oxides usually puts it 0.2 to 0.7 eV under the highest, and with nitrogen can put it further. Its conduction edge passes over up to as many empty levels that are spread over fewer than ten atoms.", "run_times": ["r²SCAN and HSE06 on the channel's crystal in our DFT code (4 atoms): 11 s on 16 vCPUs (Intel Xeon).", "melt, quench and vibrations of the glass with PET-MAD, 6 runs (106 atoms): 2,241 to 2,331 s each on 4 vCPUs (AMD EPYC).", "r²SCAN relaxation of the glass in our DFT code, 6 runs (106 atoms): 180 to 660 s each on 16 vCPUs (AMD EPYC, Intel Xeon).", "levels of the glass in our DFT code, once with HSE06 and twice with dielectric-dependent PBE0, 6 runs (106 atoms): 313 to 678 s each on 16 vCPUs (AMD EPYC, Intel Xeon).", "melt and quench of the insulator on the channel with PET-MAD, 10 runs (291 atoms): 719 to 1,641 s each on 16 vCPUs (AMD EPYC, Intel Xeon).", "r²SCAN relaxation of the stack in our DFT code, 10 runs (381 atoms): 580 to 1,296 s each on 16 vCPUs (AMD EPYC, Intel Xeon)."]}